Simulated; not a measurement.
{"compound": "In2(NMe2)4(Me)2", "formula": "C10H30In2N4", "g_per_mol": 436.0, "ligands_with_charges_guessed_from_their_bond_lengths": {"NMe2": "C[N-]C, bound 2 by 1 N, 2 by 1 N to 2 metal atoms in the start", "Me": "[CH3-], bound by 1 C in the start"}, "crystal": "This packing is hypothetical. The start is the measured structure of Ga2(NMe2)4(Me)2 (at 173 K, Jolin A. Jegier et al., 2001, doi:10.1021/ic010724r; COD 4320545), with its Ga replaced by In. A real crystal of the compound, if there is one, may pack or join in another way, which would probably make it less volatile. Some of its sites were disordered, and only one of each was kept. As it's used here, it's in P2_1/c and is made of molecules, with 4 C10H30In2N4 in a primitive cell.", "method": "Plane-wave PAW DFT in VASP 6.6.1, at 520 eV, without spin–orbit coupling. rev-vdW-DF2 relaxed the crystal, with its cell and in its starting symmetry unless a mode at Γ proved clearly unstable, and the free molecule. r²SCAN-D4, r²SCAN+rVV10 and, in all but the dearest crystals, PBE0-D4 are single points on those structures. The compound is taken to stay this crystal and to evaporate whole: melting, other crystal forms, the loss of a ligand and decomposition weren't calculated, so a value doesn't show that it can be sublimed. Each molecule is in a cube that keeps it over 9 Å from its images, with a dipole correction. The crystal's k-mesh is 2×2×1 for its energies, in a primitive cell of 8.7×12.4×15.6 Å, and repeats over at least 10.5 Å for its relaxation. PBE0's exact exchange is cut off at 7 Å in both phases. No other size of molecule was tried in the vapour. Its vibrations weren't calculated, so it has no vapour pressure, and the crystal's stability is untested.", "known_errors": ["In a check against measurements, rev-vdW-DF2 met our marks for enthalpies and temperatures, but missed our mark for changes between like compounds. They're mostly halides, carbonyls, cyclopentadienyls and β-diketonates, with no amide or alkoxide. Some vibrations, single points and gases' shapes were redone after its first scores.", "On 69 measured crystals the enthalpy's mean error was 13% in rev-vdW-DF2, 13% in r²SCAN-D4, 19% in r²SCAN+rVV10 and 11% in PBE0-D4, with biases of +8%, +3%, +17% and +3%. Part of that is the measurements', as two of one compound differ by 13% on average, in the 39 that have several. In rev-vdW-DF2 the change between 92 like pairs was off by 14 kJ/mol (81% of its mean size), with the right sign in 40 of the 53 changes of 10 kJ/mol or more.", "On 29, the kelvins at which a measured pressure is reached were off by 8%, 12%, 8% and 12%, in that order of methods, and the pressures by a mean 1.0, 1.6, 1.0 and 1.7 powers of ten. For the 16 metal-organics, hypothetical packings included, log10 of the calculated pressure over the measured one averaged +1.2, +1.9, +0.1 and +2.4, and 9 M(acac)3's entropies of sublimation were 12 to 20% too high, which r²SCAN+rVV10's high enthalpies offset.", "Hypothetical packings were off by 24% in 25 enthalpies and 15% in 6 temperatures, in rev-vdW-DF2. The worst temperature, ZrBr4's, was off by -44%.", "A second DFT program, our DFT code, repeated 44 early crystals' static energies on the same structures. It differed by a mean 1.5% in r²SCAN+rVV10, but was always lower in rev-vdW-DF2: by 4 to 7% for compounds with carbon, and by up to 18% for halides.", "In small crystals, 680 eV (six tested) or finer grids (five) moved the static energies by 0.6% at most. Another 3 Å on the least vacuum and the mesh's least repeat (eleven) moved them by up to 0.3%, or 2% in SbI3. A larger cell for the vibrations moved six crystals' entropies by up to 1.6%, and their lowest optical modes by up to 7%, but in 39 whose first cell had forces of over 0.04 eV/Å it moved the entropy by up to 6%, and in 17 of those a low mode by 10 to 58%. ", "For a random 30 early molecules of over 35 atoms, a longer search of the gas's shapes, from another seed, gained at most 0.6 kJ/mol (0.3% of the static energy). "], "spin": {"net_unpaired_electrons": "0", "about": "No other spin of the crystal's own molecule was calculated. The monomer's spin was chosen separately."}, "sublimation": [{"change": "In2(NMe2)4(Me)2, crystal → In2(NMe2)4(Me)2, gas", "static_energy_kJ_per_mol": {"rev-vdW-DF2": 113.5, "r²SCAN-D4": 107.9, "r²SCAN+rVV10": 122.4, "PBE0-D4": 99.5, "range": "22.9 kJ/mol, 21% of their mean size"}, "enthalpy_at_298_K_kJ_per_mol_guessed_as_2RT_less": {"rev-vdW-DF2": 108.5, "r²SCAN-D4": 102.9, "r²SCAN+rVV10": 117.4, "PBE0-D4": 94.5, "range": "22.9 kJ/mol, 22% of their mean size"}}, {"change": "1/2 In2(NMe2)4(Me)2, crystal → InC5H15N2 (the monomer), gas", "static_energy_kJ_per_mol": {"rev-vdW-DF2": 147.7, "r²SCAN-D4": 153.7, "r²SCAN+rVV10": 163.6, "PBE0-D4": 147.3, "range": "16.3 kJ/mol, 11% of their mean size"}, "enthalpy_at_298_K_kJ_per_mol_guessed_as_2RT_less": {"rev-vdW-DF2": 142.8, "r²SCAN-D4": 148.7, "r²SCAN+rVV10": 158.6, "PBE0-D4": 142.3, "range": "16.3 kJ/mol, 11% of their mean size"}}], "parts_of_the_first_static_energy_kJ_per_mol": {"parting_the_rigid_molecules_in_rev-vdW-DF2": 116.7, "their_relaxing_in_the_gas_in_rev-vdW-DF2": -3.3, "the_D4_term_of_r²SCAN-D4": 67.7, "the_D4_term_of_PBE0-D4": 112.0}, "in_rev-vdW-DF2": {"mean_bonds_Å": {"relaxed_crystal": {"In–N": 2.197, "In–C": 2.171}, "gas": {"In–N": 2.197, "In–C": 2.17}}, "crystal": {"density_g_per_cm3": 1.708, "short_contacts_between_molecules_Å": {"C···H": 2.77, "N···H": 2.67, "H···H": 2.31, "In···C": 3.98}, "space_group": "P2_1/c", "hall_symbol": "-P 2ybc", "cell_Å_and_degrees": [8.74, 15.636, 14.834, 90.0, 123.228, 90.0], "fractional_sites": "In 0.0359 0.1669 0.2403; In 0.4100 0.0665 0.2882; N 0.7829 0.1137 0.1277; N 0.6565 0.1252 0.4013; N 0.2354 0.0691 0.3576; N 0.2044 0.1605 0.1675; C 0.6213 0.1492 0.1167; C 0.7558 0.0257 0.0924; C 0.8217 0.0961 0.4113; C 0.6749 0.2119 0.4395; C 0.1507 0.9849 0.3467; C 0.3258 0.0988 0.4697; C 0.2792 0.2450 0.1679; C 0.1057 0.1253 0.0577; C 0.0670 0.2915 0.3124; C 0.4066 0.9412 0.2232; H 0.5024 0.1474 0.0313; H 0.6429 0.2167 0.1430; H 0.5771 0.1140 0.1646; H 0.6439 0.0200 0.0059; H 0.7179 0.9829 0.1377; H 0.8800 0.9986 0.1017; H 0.9403 0.0979 0.4969; H 0.8619 0.1360 0.3648; H 0.8080 0.0295 0.3833; H 0.7864 0.2171 0.5266; H 0.5487 0.2347 0.4315; H 0.7092 0.2587 0.3962; H 0.0344 0.9898 0.3567; H 0.2501 0.9395 0.4086; H 0.0986 0.9578 0.2665; H 0.2276 0.1036 0.4947; H 0.3887 0.1621 0.4800; H 0.4350 0.0539 0.5259; H 0.1685 0.2898 0.1125; H 0.3753 0.2408 0.1415; H 0.3534 0.2731 0.2492; H 0.0499 0.0617 0.0557; H 0.1973 0.1186 0.0282; H 0.9900 0.1668 0.0004; H 0.9424 0.3095 0.3092; H 0.0947 0.3396 0.2690; H 0.1826 0.2904 0.3971; H 0.5360 0.9309 0.2287; H 0.2935 0.9362 0.1381; H 0.3908 0.8912 0.2697"}, "gas": {"In2(NMe2)4(Me)2": {"search": "The learned potential OrbMol-v2 relaxed 32 shaken starts, with any groups turned, and no other isomer tried. DFT relaxed the shape that it has in the crystal's start, and the potential's lowest. They ended within 0.3 kJ/mol.", "ligand_atoms_at_bonding_distance": "In has 1 C and 3 N (×2)", "dipole_D": 0.45, "structure_Å": "In 0.434 0.666 1.513; In -0.407 -0.624 -1.445; N 1.942 2.065 1.298; N -1.900 -2.044 -1.684; N -1.172 0.974 -0.049; N 1.019 -1.108 0.242; C 2.335 2.894 2.418; C 2.394 2.611 0.040; C -2.044 -2.689 -2.974; C -2.497 -2.831 -0.630; C -1.169 2.305 -0.677; C -2.512 0.700 0.496; C 0.722 -2.380 0.920; C 2.424 -1.110 -0.194; C -0.350 0.086 3.450; C 0.597 0.209 -3.180; H 3.441 2.989 2.480; H 1.989 2.462 3.371; H 1.932 3.931 2.355; H 3.503 2.698 0.012; H 1.993 3.632 -0.163; H 2.098 1.971 -0.807; H -3.116 -2.833 -3.231; H -1.572 -3.698 -3.015; H -1.595 -2.080 -3.775; H -3.578 -3.001 -0.825; H -2.421 -2.324 0.344; H -2.035 -3.840 -0.517; H -1.400 3.098 0.061; H -1.929 2.369 -1.481; H -0.187 2.527 -1.115; H -2.825 1.495 1.201; H -2.525 -0.256 1.040; H -3.271 0.640 -0.307; H 1.397 -2.539 1.785; H 0.847 -3.241 0.236; H -0.313 -2.393 1.292; H 2.669 -0.180 -0.726; H 2.630 -1.961 -0.872; H 3.113 -1.194 0.668; H -0.874 0.932 3.915; H 0.470 -0.227 4.109; H -1.055 -0.749 3.341; H 1.203 -0.564 -3.671; H 1.254 1.040 -2.889; H -0.147 0.583 -3.897"}, "InC5H15N2 (the monomer)": {"search": "The learned potential OrbMol-v2 relaxed 40 shaken starts, with its groups turned and its ligands swung about the metal. DFT relaxed the shape that it has in the crystal's start, and the potential's lowest. They ended within 0.3 kJ/mol.", "net_unpaired_electrons": 0, "ligand_atoms_at_bonding_distance": "In has 1 C and 2 N", "dipole_D": 0.72, "structure_Å": "In -0.305 -0.025 0.250; N -0.370 1.166 -1.411; N 1.421 -1.077 0.560; C 0.746 1.530 -2.257; C -1.626 1.698 -1.898; C 1.698 -1.707 1.834; C 2.500 -1.255 -0.387; C -1.983 -0.157 1.602; H 0.666 1.093 -3.277; H 1.700 1.202 -1.822; H 0.804 2.632 -2.387; H -1.884 1.307 -2.906; H -1.594 2.805 -1.983; H -2.456 1.439 -1.222; H 2.599 -1.279 2.325; H 1.885 -2.796 1.718; H 0.854 -1.587 2.530; H 2.235 -0.854 -1.375; H 2.740 -2.331 -0.521; H 3.439 -0.758 -0.057; H -2.650 -0.968 1.283; H -2.538 0.789 1.598; H -1.627 -0.366 2.619"}}}, "doubts": ["In is larger than Ga, and has few and small ligands here, so the real compound may well form bridges, and be far less volatile."], "run_times": ["r²SCAN single point on a molecule, to choose its spin, in VASP, 2 runs (23 to 46 atoms): 47 to 76 s each on 16 vCPUs (AMD EPYC).", "rev-vdW-DF2 relaxation of a crystal and its cell in VASP (184 atoms): 2,603 s on 16 vCPUs (AMD EPYC).", "single points on a crystal, up to r²SCAN+rVV10, in VASP (184 atoms): 863 s on 16 vCPUs (AMD EPYC).", "single points on a crystal, up to PBE0, in VASP (184 atoms): 3,979 s on 32 vCPUs (AMD EPYC).", "rev-vdW-DF2 single point on a molecule in its crystal's shape, in VASP (46 atoms): 127 s on 16 vCPUs (AMD EPYC).", "a search of a molecule's shapes, with the learned potential OrbMol-v2, 3 runs (23 to 46 atoms): 65 to 178 s each on 8 vCPUs (AMD EPYC, Intel Xeon).", "rev-vdW-DF2 relaxation of a molecule in VASP, 4 runs (23 to 46 atoms): 264 to 1,070 s each on 16 vCPUs (AMD EPYC).", "single points on a molecule, up to r²SCAN+rVV10, in VASP, 2 runs (23 to 46 atoms): 250 to 514 s each on 16 vCPUs (AMD EPYC).", "single points on a molecule, up to PBE0, in VASP, 2 runs (23 to 46 atoms): 136 to 158 s each on 16 vCPUs (AMD EPYC)."]}